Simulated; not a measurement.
{"formula": "Zn3As2", "space_group": "P4_2/nmc", "property": "relaxed structure and ground state", "method": {"name": "LAK", "program": "VASP 6.6.1", "in_general": "The crystal is relaxed with density functional theory in VASP, a plane-wave PAW code, using LAK, a meta-GGA functional, with spin. DFT starts from a learned potential's guess (PET-MAD or PET-OMat) where that lies near the starting structure, and from the starting structure too where the guess goes far. A few collinear magnetic orders are tried wherever a moment survives, and the relaxation keeps the starting symmetry unless such an order lowers it. All this is at 0 K, for perfectly ordered crystals, without zero-point energy, spin–orbit coupling, a Hubbard U or long-range dispersion forces. VASP gives the energies, forces and stresses, and our own optimiser moves the atoms and the cell, with the stress corrected for the finite cutoff."}, "values": {"volume_Å3_per_atom": 21.41, "density_g_per_cm3": 5.37, "formation_energy_eV_per_atom": -0.252, "band_gap_eV": 0.39, "least_direct_gap_eV": 0.39, "magnetic_order": "none"}, "structure": {"origin_choice": 2, "cell": {"a": 8.471, "c": 11.937}, "sites": [["Zn", "8g", 0.25, 0.0349, 0.1369], ["Zn", "8g", 0.25, 0.5026, 0.397], ["Zn", "8g", 0.25, 0.5341, 0.8585], ["As", "4c", 0.75, 0.25, 0.0017], ["As", "4d", 0.25, 0.25, 0.4957], ["As", "8f", 0.0031, 0.9969, 0.25]], "relaxed_in": "LAK", "starting_structure": "a calculated one from the Materials Project", "before_relaxation": {"space_group": "P4_2/nmc", "origin_choice": 2, "cell": {"a": 8.327, "c": 11.736}, "sites": [["Zn", "8g", 0.25, 0.0304, 0.1362], ["Zn", "8g", 0.25, 0.5032, 0.3962], ["Zn", "8g", 0.25, 0.528, 0.8601], ["As", "4c", 0.75, 0.25, 0.0033], ["As", "4d", 0.25, 0.25, 0.4963], ["As", "8f", 0.0023, 0.9977, 0.25]]}}, "notes_on_the_results": {"notes": ["Relaxed Zn₃As₂: space group P4_2/nmc, 40 atoms in the primitive cell, 21.41 Å³ per atom, 5.37 g/cm³", "Neighbours: Zn1 has 4 As (1 at 2.48, 2 at 2.51 and 1 at 2.93 Å) and 3 Zn (1 at 3.12 and 2 at 3.22 Å) [ZnAs₄ tetrahedron, uneven bonds, angles 101 to 117°]. Zn2 has 4 As (2 at 2.44 and 2 at 2.73 Å) and 5 Zn (1 at 3.12, 2 at 3.22 and 2 at 3.25 Å) [ZnAs₄ tetrahedron, uneven bonds, angles 100 to 120°]. Zn3 has 4 As (1 at 2.48, 2 at 2.52 and 1 at 2.91 Å) [ZnAs₄ tetrahedron, uneven bonds, angles 101 to 116°]. As1 has 6 Zn (2 at 2.44, 2 at 2.48 and 2 at 2.93 Å). As2 has 6 Zn (2 at 2.44, 2 at 2.48 and 2 at 2.91 Å). As3 has 6 Zn (2 at 2.51, 2 at 2.52 and 2 at 2.73 Å).", "Formation energy: −0.252 eV per atom, from hcp Zn (space group P6_3/mmc) and grey As (space group R-3m).", "Magnetism: no moments survive from a start with parallel spins.", "Band gap (LAK): 0.39 eV, direct, at Γ."]}, "run_times": {"this_calculation": ["The learned potential PET-MAD, first guess at the structure, which DFT may not use (40 atoms): 9 s on 4 vCPUs (AMD EPYC).", "VASP, LAK single point, 3 runs (40 atoms): from 12 min (8 k-points, spin-polarised, light settings) to 24 min (32 k-points) on 16 vCPUs (AMD EPYC), summing to 56 min.", "The learned potential PET-OMat, finite-difference Hessian to precondition DFT's relaxation (40 atoms): 12 s on 4 vCPUs (AMD EPYC).", "VASP, LAK relaxation (40 atoms, 18 k-points, 17 steps): 2.3 h on 16 vCPUs (AMD EPYC).", "VASP, LAK single point with band energies (40 atoms, 36 k-points, bands at 45 k-points): 69 min on 16 vCPUs (AMD EPYC).", "Together these used 70 vCPU-hours."]}}